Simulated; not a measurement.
{"formula": "ThVO4Br", "space_group": "C2/m", "property": "spin–orbit splittings at the band edges", "method": {"name": "r²SCAN with spin–orbit coupling", "program": "dft", "known_error": "In our tests on 11 semiconductors with no atom heavier than tellurium, r²SCAN's split-off energies were typically 5% under the measured ones (in Carrier and Wei, arXiv:cond-mat/0403409), while its gaps are usually too narrow, and its spin splittings have had only one test against measurement (Sakano et al., arXiv:1205.3005)."}, "notes": ["The bands, and so the gap, were made self-consistent with spin–orbit coupling, with no atom moved.", "The crystal has an inversion, which with time reversal keeps every level twofold, so no band's spins are split.", "Coordinates of k are in the reciprocal axes of the conventional cell.", "The remaining notes are on the crystal's structure and ground state.", "In our tests on thirteen oxides of pentavalent V, the gap in r²SCAN was from 13% narrower than the measured one to 30% wider, and more often wider."], "structure": {"cell": {"a": 10.499, "b": 7.199, "c": 6.871, "beta": 105.12}, "sites": [["Th", "4i", 0.2425, 0, 0.1358], ["V", "4i", 0.3642, 0, 0.7329], ["O", "4i", 0.2917, 0, 0.4833], ["O", "4i", 0.4709, 0, 0.2245], ["O", "8j", 0.1891, 0.3175, 0.1406], ["Br", "4i", 0.0187, 0, 0.7546]], "relaxed_in": "r²SCAN", "starting_structure": "a calculated one from the Alexandria database"}, "values": {"r²SCAN_gap_without_the_coupling_eV": 2.09, "r²SCAN_gap_with_the_coupling_eV": 2.05, "valence_top_at": "Γ", "conduction_bottom_at": "zone-boundary point k = (0, 0, 0.5)", "valence_spin_splitting_meV": 0, "valence_spin_splitting_coefficient_α_eV_Å": 0, "conduction_spin_splitting_meV": 0, "conduction_spin_splitting_coefficient_α_eV_Å": 0}, "ground_state": {"method": "r²SCAN", "program": "dft", "energy_above_hull_meV_per_atom": 0, "magnetic_order": "none"}, "notes_on_the_results": {"notes": ["Without the coupling, the conduction edge at the zone-boundary point k = (0, 0, 0.5) has three levels within 196 meV. With it, the second pair of levels there lies 65 meV higher than the first, and the third 203 meV higher. The closest fit to one threefold level has a split-off energy of 49 meV. That doesn't count as a value, since they may be unrelated f levels of Th.", "Without the coupling, the valence edge isn't a threefold level that lies clear of the other bands, so it gets no split-off energy."]}, "run_times": {"this_property": ["r²SCAN+SOC single point with band energies (14 atoms, 48 k-points, with a search for the band edges over many further k-points): 92 s on 16 vCPUs (Intel Xeon)."]}}